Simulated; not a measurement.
{"formula": "C8H8Br2", "space_group": "P2_1/c", "property": "orbital make-up of the electronic states", "method": {"name": "r²SCAN+rVV10, with Löwdin's projections of the states", "program": "our DFT code", "known_error": "In our tests on 61 crystals, our DFT code and VASP agreed within 0.05 eV on a centre and 1 point on a share nine times in ten, but another choice of orbitals often changes a share by 10 to 60% of itself, and typically moves a centre by 0.1 eV, or by 0.3 for an early metal's d and 0.7 for a metal's p."}, "notes": ["Our DFT code projects the states on free atoms' orbitals, made orthogonal by Löwdin's method, and our own script averages over energy, so counts and shares are approximate.", "A shell's centre is the mean energy of the middle 80% of its filled states, over all its element's atoms, and its marks are the means around their 10% and 90% points. Its count includes its share of the bonds, so a formally empty shell has one too.", "Energies are from the valence-band top, and states are counted down to −12 eV, or −17 for C 2p and Br 4p. A shell may have gaps between its marks, so its centre is a mean and needn't be a level. Weight in a distant band can pull a mark far out, and the centre too.", "The shares of the highest filled and the lowest empty state are means over any states that are degenerate with them. Those within 0.3 eV can differ, since a flatter band nearby can outweigh that state.", "The rest of the states lies in shells that aren't named, such as most elements' outer s, or in no orbital, as between the atoms.", "These states are calculated without spin–orbit coupling, which would split Br 4p.", "The remaining notes are on the crystal's structure and ground state.", "In a crystal of molecules, the gap in r²SCAN+rVV10 was typically 35 to 45% narrower than by G₀W₀ in our tests."], "values": {"filled_shells": {"C 2p": {"electrons_per_atom": 3.1, "centre_eV": null, "lower_mark_eV": null, "upper_mark_eV": -0.8}, "H 1s": {"electrons_per_atom": 0.7, "centre_eV": -5.35, "lower_mark_eV": -9.8, "upper_mark_eV": -2.3}, "Br 4p": {"electrons_per_atom": 5.2, "centre_eV": -1.65, "lower_mark_eV": -4.6, "upper_mark_eV": -0.5}}, "shares_within_0.3_eV_of_the_valence_band_top_percent": {"C 2p": 69, "Br 4p": 29, "H 1s": 1, "the rest": 1}, "shares_within_0.3_eV_of_the_conduction_band_bottom_percent": {"C 2p": 65, "Br 4p": 24, "H 1s": 1, "the rest": 9}, "shares_of_the_highest_filled_state_percent": {"C 2p": 72, "Br 4p": 26, "H 1s": 2, "the rest": 1}, "shares_of_the_lowest_empty_state_percent": {"C 2p": 68, "Br 4p": 21, "H 1s": 2, "the rest": 8}}, "structure": {"cell": {"a": 8.66, "b": 4.5, "c": 10.455, "beta": 100.62}, "sites": [["C", "4e", 0.0191, 0.1992, 0.1033], ["C", "4e", 0.1304, 0.6521, 0.4708], ["C", "4e", 0.1481, 0.0491, 0.0743], ["C", "4e", 0.2675, 0.6821, 0.9418], ["H", "4e", 0.0345, 0.1425, 0.683], ["H", "4e", 0.2357, 0.4802, 0.8862], ["H", "4e", 0.264, 0.0884, 0.1316], ["H", "4e", 0.3565, 0.6381, 0.0276], ["Br", "4e", 0.3836, 0.5784, 0.3285]], "relaxed_in": "r²SCAN+rVV10", "starting_structure": "a measured one from the Crystallography Open Database"}, "ground_state": {"method": "r²SCAN+rVV10", "program": "our DFT code", "energy_above_hull_meV_per_atom": 106, "magnetic_order": "none"}, "notes_on_the_results": {"notes": ["Part of C 2p lies far down, among the s bands, which pull its lower mark down to −11.2 eV, and can pull its centre too, which comes out at −4.89 eV, so neither is given as a value.", "The remaining notes are on the crystal's structure and ground state.", "Its volume ends 7% smaller than in the measured structure from which it began. The calculation leaves out thermal and zero-point expansion."]}, "run_times": {"this_property": ["Our DFT code, r²SCAN+rVV10 single point with density of states (36 atoms, 54 k-points, 504-point k-mesh for the density of states): 27 s on 16 vCPUs (AMD EPYC)."]}}